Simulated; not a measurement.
{"fragment": "AlCp", "formula": "AlC5H5", "abbreviations": {"Cp": "cyclopentadienyl, C5H5"}, "face": "Al₃Ta(110)", "about": "Part of a network of reactions for the thermal atomic layer deposition of Al3Ta on itself. The slab was cut from the crystal at rev-vdW-DF2's lattice (a = 3.846, c = 8.550 Å), and is 8.1 Å thick, with its lowest 57% of atoms held and Al outermost. In rev-vdW-DF2 it had the lowest surface energy of 23 endings of 9 low-index faces that aren't polar, each in its smallest cell, at chemical potentials midway between those of the film's equilibria with its two neighbouring solids. In rev-vdW-DF2's tests of this slab with Cl, CO and an adatom, a finer k-mesh than the energies' moved an energy of adsorption by up to 0.01 eV (0.7%), a wider cell (where the site was the same) by 0.01 eV (0.6%), and more held layers by 0.04 eV (2.3%), where the percentages are of those energies' mean size.", "method": "Plane-wave PAW DFT. rev-vdW-DF2 made the structures and vibrations, from starts that learned potentials proposed, and r²SCAN+rVV10, optB88-vdW and RPBE are single points on those structures. optB88-vdW is close kin to rev-vdW-DF2, so their agreement shows little, and RPBE has no dispersion, so it binds large fragments too weakly. A star marks what is adsorbed. Each fragment is alone in its cell on a clean face, where a film that grows is crowded and rough. Energies are electronic, with no zero-point energy unless they say so. The slab is Al66Ta18, with its lowest 48 atoms held, in a cell of 1.40 nm² by 25 Å, with a dipole correction. Its k-mesh is 2×2 shifted for structures and 3×3 for energies, which are extrapolated from a Gaussian smearing of 0.2 eV. Each energy had a search for lower electronic states. rev-vdW-DF2's also tested for a magnet, and the other methods have spin only where it found one. Free molecules and solids were relaxed in rev-vdW-DF2 too, in cells and meshes of their own, and each method has one cutoff for them and the slab. Atoms count as bonded within 1.22 times the sum of their covalent radii plus 0.1 Å, and hollows of different stacking aren't told apart. Wavenumbers are with the slab held still, so by the reduced mass the stretch of a bond to one of its atoms is too low, by up to about half where that atom is much the lighter.", "search": "The learned potential PET-MAD relaxed 112 starts, which were made by docking it at random sites. It then tried 96 changes to the lowest. Another learned potential relaxed 144 more starts. DFT relaxed 4 of the proposed structures.", "known_errors": ["Against 9 binding energies of H, O and small molecules on Ru, Rh and Ir, derived from measurements, the mean absolute error was 0.33 eV (29% of the mean size) in rev-vdW-DF2, 0.49 (43%) in r²SCAN+rVV10, 0.33 (29%) in optB88-vdW and 0.29 (25%) in RPBE. In rev-vdW-DF2, all of them were too strong. RPBE's error is mostly that of NH₃ and two alkanes, which it binds too weakly or not at all. In rev-vdW-DF2, 7 differences between them of over 0.2 eV (0.61 on average) were 25% off, and 100% had the right sign. So rev-vdW-DF2 missed our pass mark (0.2 eV and 25%, with differences under 50% off and 85% right in sign). Trends between faces are barely tested. No measured case had a halogen, a precursor or a large ligand, or was on Mo or a compound.", "In all 26 whole reactions that were checked against tabulated enthalpies (of metal halides, carbonyls and RuO₄), all four methods put the way from the gaseous precursor to the film too far uphill, by a mean 1.6 to 1.9 eV a molecule (47% to 57% of the mean size). Their spread doesn't show this error, and how it's shared among the steps is unknown.", "A random 75 early fragments were searched again, about three times as hard and from another seed. In rev-vdW-DF2 that found a state over 0.1 eV lower (3% of a mean formation energy) in 6 of them, by at most 0.8 eV. The larger ones among them had had about 50 to 65 starts on PET-MAD, where later ones have 112."], "adsorption_energy_eV": {"reaction": "AlCp(g) → Al(Cp)*", "rev-vdW-DF2": -1.43, "r²SCAN+rVV10": -1.66, "optB88-vdW": -1.37, "RPBE": -0.6, "range": "1.06 eV, 84% of their mean size (0.29 eV without RPBE)", "signs": "agree"}, "formation_energy_eV": {"reaction": "Al(solid) + 5 CH4(g) → Al(Cp)* + 7.5 H2(g)", "rev-vdW-DF2": 5.3, "r²SCAN+rVV10": 6.08, "optB88-vdW": 5.22, "RPBE": 6.62, "range": "1.40 eV, 24% of their mean size (0.86 eV without RPBE)", "signs": "agree"}, "desorption": {"about": "Whole, by detailed balance with an ideal gas, assuming that every collision sticks with no barrier, on 15 sites a nm². It may react sooner. The adsorbate's atoms vibrate harmonically on a rigid slab, with imaginary modes and those under 50 cm⁻¹ raised to that, which understates the entropy of what is loosely bound.", "°C": [200, 300, 400], "rev-vdW-DF2_zero_point_change_on_adsorbing_eV": 0.01, "free_energy_of_adsorption_at_10_Pa_eV": {"rev-vdW-DF2": [-0.19, 0.05, 0.3], "r²SCAN+rVV10": [-0.43, -0.18, 0.06], "optB88-vdW": [-0.14, 0.11, 0.35], "RPBE": [0.63, 0.88, 1.12]}, "log10_rate_constant_per_s": {"rev-vdW-DF2": [1.9, 4.4, 6.1], "r²SCAN+rVV10": [-0.6, 2.3, 4.3], "optB88-vdW": [2.5, 4.9, 6.5], "RPBE": [10.7, 11.6, 12.3], "range": [11.3, 9.3, 8.0], "range_without_RPBE": [3.1, 2.6, 2.2]}}, "in_rev-vdW-DF2": {"bonded": "Al to 4 Al and 1 Ta", "bonds_to_the_slab_Å": {"Al1–Al(s)": [2.5, 2.77, 2.97, 3.16], "Al1–Ta(s)": [2.6]}, "own_bonds_Å": {"C2–C4": 1.4, "C4–C6": 1.44, "C6–C8": 1.4, "Al1–C10": 2.12, "C2–C10": 1.44, "C8–C10": 1.45}, "bader_charge_e": "not given, as its basins were doubtful", "work_function_eV": {"clean": 4.01, "with_it": 3.7}, "d_band_centre_of_the_bonded_atoms_when_clean_eV": 0.47, "largest_move_of_a_slab_atom_Å": 0.56, "wavenumbers_cm-1": "49 54 70 132 144 190 215 242 395 579 604 734 737 762 815 818 851 870 972 992 1041 1051 1093 1235 1314 1361 1395 1440 3084 3102 3112 3124 3128", "poses_and_their_eV_above_it_on_the_structures_mesh": [["Al to 4 Al and 1 Ta", 0.0], ["Al to 4 Al and 1 Ta", 0.03]], "structure_Å": "Al1 0.00 0.00 1.20; C2 -1.47 1.54 2.96; H3 -2.43 1.04 3.13; C4 -1.28 2.87 2.56; H5 -2.06 3.62 2.46; C6 0.13 3.12 2.49; H7 0.58 4.09 2.30; C8 0.81 1.95 2.84; H9 1.88 1.83 2.94; C10 -0.18 0.92 3.11; H11 0.01 0.05 3.75; Ta(s) -0.50 0.49 -1.30; Al(s) 2.22 0.32 -1.02; Al(s) 1.02 -2.13 0.38; Al(s) 0.90 2.56 0.01; Al(s) -1.77 -1.77 0.02"}, "run_times": ["a search for a fragment's poses with the learned potential PET-MAD (95 atoms): 499 s on 16 vCPUs (AMD EPYC).", "relaxations with a learned potential, and not DFT (95 atoms): 11 s on one shared H100.", "rev-vdW-DF2 relaxation of a slab, 5 runs (84 to 95 atoms): 35 to 811 s each on 16 vCPUs (AMD EPYC, Intel Xeon).", "rev-vdW-DF2 single point on a slab, with a search for lower electronic states, 3 runs (84 to 95 atoms): 18 to 240 s each on 16 vCPUs (AMD EPYC).", "r²SCAN+rVV10 single point on a slab, with a search for lower electronic states, 2 runs (84 to 95 atoms): 126 to 418 s each on 16 vCPUs (AMD EPYC, Intel Xeon).", "optB88-vdW single point on a slab, with a search for lower electronic states, 2 runs (84 to 95 atoms): 29 to 120 s each on 16 vCPUs (AMD EPYC, Intel Xeon).", "RPBE single point on a slab, with a search for lower electronic states, 2 runs (84 to 95 atoms): 28 to 40 s each on 16 vCPUs (AMD EPYC).", "rev-vdW-DF2 force constants of an adsorbate by finite differences in the DFT code, 2 runs (95 atoms): 418 to 817 s each on 16 vCPUs (AMD EPYC, Intel Xeon)."]}